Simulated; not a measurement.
{"property": "capture of carriers at a defect's level", "host": "wurtzite AlN", "formula": "AlN", "space_group": "P6_3mc", "defect": "Mg on a site of Al next to Mg on a site of Al", "symbol": "Mg_Al–Mg_Al", "level": "(+1/0)", "series": ["Capture at the levels of Mg_Al–Mg_Al in wurtzite AlN", "Capture at the (+1/0) level of Mg_Al in wurtzite AlN, alone and with a neighbouring defect"], "method": "Every value is calculated by DFT, and not measured, in our plane-wave PAW DFT code. Each is under its method's name: the screened hybrid HSE06; DD-r²SCAN, which is r²SCAN with a share of 1/ε∞ = 0.236 of unscreened exact exchange; the middle-range hybrid HISS; or plain r²SCAN, whose gap is too narrow. The cell has 160 sites, on r²SCAN's lattice, with one mean-value k-point and smooth cutoffs centred on 480 eV (HSE06 and HISS) and 510 eV (DD-r²SCAN and r²SCAN). Each charge's start came from a search of many sites, shapes and spins in r²SCAN and HSE06, on an earlier build. HSE06 relaxed those starts. To find two states that a downhill path joins, one charge's structure is then given the other charge and relaxed. Each method relaxed both states at those spins, and followed each along the line through the minima, with closed shells kept unpolarised. Lower electronic states were searched for at both minima's structures, and not at the other points. The points take a looser SCF tolerance than the default, which moved a test's energy by under 0.2 meV. Where the carrier leaves its orbital on the defect, the difference of the two curves is extended as a straight line. Levels have Kumagai and Oba's correction (Phys. Rev. B 89, 195205), and count from that method's own band edges. The ions beyond the cell are added, as a second vibration that a point charge displaces, to the relaxation energies, Huang–Rhys factors, light, barriers and cross-sections. Cross-sections follow Alkauskas, Yan and Van de Walle (Phys. Rev. B 90, 075202), on each method's anharmonic curves. All take HSE06's electron–phonon coupling with the bands within 26 meV of the edge, uncorrected for the cell's charge, and a point charge's Sommerfeld factor at HSE06's harmonic mean mass. That analysis is by our own code. There is no spin–orbit coupling, dispersion term, vibrational entropy or narrowing of the gap by vibrations.", "lab_check": {"result": "This kind missed most of the marks that were set before it was compared with measurements. Only its levels passed. The figures are HSE06's, mostly for Si, Ge and GaN, and no gate oxide or silicon nitride was checked.", "levels": "Passed in HSE06 and DD-r²SCAN, and missed in the other two. 55 of 57 were found, and missed by 0.13 eV on average (10% of the gap), and by up to 0.67. DD-r²SCAN's missed by 0.13, HISS's by 0.18 and r²SCAN's by 0.28. Differences within a host missed by 0.14 eV, which is 90% of their mean size, though those over 0.2 eV had the right sign in 93% of pairs. The only three in oxides (Ga₂O₃ and ZnO) were all about 0.4 eV too shallow (34 to 71% of their depth). HSE06's gaps of GaN and AlN are 8% too narrow, and the other hybrids' 5 to 16% too wide. Oxides' gaps may be further off.", "relaxation_energies": "Missed. 20 were too large by 0.17 eV on average (53% of the measured mean), as an offset and not a factor, and the other hybrids' were larger still. In GaN about 0.07 eV of that comes from how the measured ones are defined. Changes within a host were good to 28%, and those over 0.1 eV had the right sign in 96% of pairs. Ten phonon energies were 37% too low, largely as they leave out the ions beyond the cell.", "light": "Missed. All 16 energies were too low, by 0.45 eV on average (17%; DD-r²SCAN's missed by 12% and HISS's by 11%) and by up to 1.3 in ZnO, though changes over 0.2 eV within a host all had the right sign. Ten widths in GaN were within 11% on average, but their order was unreliable.", "cross_sections": "Missed badly. 30 of 44 got a value. The 16 that release under three times their relaxation energy were off by a median factor of 10, and by up to 10⁵. The other 14 were off by a median factor of about 6,000, and by up to 10¹⁰ or more, nearly all too low, as were all 7 at attractive centres.", "barriers": "Missed. The cross-sections' own had a value for only 11, which missed by 0.02 eV on average, or as much as their size. Of the 16 classical barriers on the curves, 8 were under 0.1 eV, and the rest were 0.12 to 2.3 eV. So a high barrier or a small cross-section here doesn't show that the real capture is slow."}, "known_error": "A random sample, of 69 levels of 25 defects, was repeated in HSE06 in a cell about twice as large, at one k-point. In gaps over 2 eV the levels moved by 0.3% of the gap on average, the relaxation energies by 1.5% of their mean and the barriers by 5% of theirs. In narrower gaps those were 1.3%, 7% and 27%, the last mostly in a few cases. Cross-sections typically moved under twofold, but at worst by over 10⁵ (in Ge). By the later, fuller set of those repeats, about one in nine distances between the minima, and one in seven Huang–Rhys factors, moved by 10% or more. Searching 26 crossings in all coordinates changed their barriers by about 20% of their mean, and lowered 5 by over 0.1 eV. In a small cell, VASP's HSE06 repeated 172 sums of the two relaxation energies to 0.3% of their mean in the wider gaps, and to 0.5% in the narrower. In one more it ended in another electronic state, and was 55% higher. A barrier that rests on an extended curve is rough. Searching 61 defects again, with three times the random moves, found a lower state at 7 of their 183 stable charges (4%).", "definitions": "Q is the mass-weighted distance along the straight line from the higher charge's minimum (x = 0) to the lower's (x = 1). A charge's relaxation energy is its energy at the other's structure above its own minimum. Its phonon energy is from the cell's curvature along Q about that minimum, and its Huang–Rhys factor counts the phonons in its relaxation. A barrier on the curves is the least classical energy at which the two states meet, with the carrier at its band's edge. Tunnelling or a crossing off the line can make a real activation energy far lower, and a repulsive centre's field adds to it. Marcus's is (released − λ)²/4λ, for the mean relaxation energy λ, where the two are within twofold. A capture is inverted if it releases more than the final charge's relaxation energy. Light's energies are vertical ones, between the level and that band's edge. They're given where they lie in the gap and both charges keep the carrier on the defect, and don't show that it glows. A width is at half height, for a Gaussian. It takes one vibration along the line for all those in the cell, and so is narrower than they would give wherever soft and stiff ones both take part. A cross-section is for direct capture by many phonons alone, into one final structure, and is the coefficient over √(3kT/m), with the density-of-states mass. It leaves out capture through excited or hydrogen-like states, other vibrations, Auger capture and light, so a real one can be far larger. The carrier is taken to be in its band, though many oxides trap holes by themselves. A host's atom between the sites, with an empty site beside it, has sometimes just swung aside by about 1 Å, with its bonds whole. A small v is a vacancy.", "notes_with_values_in_HSE06_unless_they_name_another_method": ["Some of these results are doubtful; see the notes after them."], "band_gap_eV": {"HSE06": 5.59, "DD-r²SCAN": 6.65, "HISS": 6.62, "r²SCAN": 4.91}, "level_above_valence_band_eV": {"HSE06": 0.05, "DD-r²SCAN": 0.5, "HISS": 0.39, "r²SCAN": -0.21}, "distance_between_the_minima_u½Å": {"HSE06": 1.05, "DD-r²SCAN": 1.18, "HISS": 1.26, "r²SCAN": 0.47}, "longest_move_of_an_atom_Å": {"HSE06": 0.11, "DD-r²SCAN": 0.12, "HISS": 0.13, "r²SCAN": 0.03}, "part_of_each_relaxation_energy_from_ions_beyond_the_cell_eV": 0.2, "states": [{"charge": 1, "net_spin_μB": 3, "structure_in_HSE06": "One Mg lies on a 4-fold site of Al, with 4 N at 1.97 to 2.13 Å. One Mg lies on a 4-fold site of Al, with 4 N at 1.97 to 2.13 Å. Those two atoms are 3.07 Å apart.", "relaxation_is_a_rough_one_from_an_extended_curve_in": "HSE06", "relaxation_energy_eV": {"HSE06": 0.5, "DD-r²SCAN": 0.62, "HISS": 0.77, "r²SCAN": 0.25}, "phonon_energy_meV": {"HSE06": 51, "DD-r²SCAN": 55, "HISS": 57, "r²SCAN": 41}, "Huang_Rhys_factor": {"HSE06": 7.6, "DD-r²SCAN": 9.5, "HISS": 12.0, "r²SCAN": 2.9}}, {"charge": 0, "net_spin_μB": 2, "structure_in_HSE06": "One Mg lies on a 4-fold site of Al, with 4 N at 1.97 to 2.14 Å. One Mg lies on a 4-fold site of Al, with 4 N at 1.99 to 2.15 Å. Those two atoms are 3.10 Å apart.", "relaxation_energy_eV": {"HSE06": 0.63, "DD-r²SCAN": 0.8, "HISS": 0.92, "r²SCAN": 0.25}, "phonon_energy_meV": {"HSE06": 61, "DD-r²SCAN": 64, "HISS": 65, "r²SCAN": 47}, "Huang_Rhys_factor": {"HSE06": 8.9, "DD-r²SCAN": 11.0, "HISS": 13.0, "r²SCAN": 2.9}}], "electron_capture": {"reaction": "Mg_Al–Mg_Al(+1) + e⁻ → Mg_Al–Mg_Al(0)", "centre": "attractive", "energy_released_eV": {"HSE06": 5.55, "DD-r²SCAN": 6.15, "HISS": 6.23, "r²SCAN": 5.11}, "barrier_rests_on_an_extended_curve_in": "HSE06, DD-r²SCAN, HISS and r²SCAN", "barrier_on_the_curves_eV": {"HSE06": "over 2.5", "DD-r²SCAN": "over 2.5", "HISS": "over 2.5", "r²SCAN": "over 2.5"}, "Marcus's_barrier_eV": {"HSE06": "over 2.5", "DD-r²SCAN": "over 2.5", "HISS": "over 2.5", "r²SCAN": "over 2.5"}, "emitted_light_eV": {"HSE06": 4.91, "DD-r²SCAN": 5.34, "HISS": 5.31, "r²SCAN": 4.86}, "its_width_at_0_K_eV": {"HSE06": 0.5, "DD-r²SCAN": 0.56, "HISS": 0.6, "r²SCAN": 0.37}, "doubts_on_the_cross_section": "In HSE06 the capture releases over three times its relaxation energy, where one vibration gives far too little, and other routes usually take over. The coupling along the line is very weak, as it is where symmetry forbids it, so other vibrations, or a band just past the edge, may carry the capture. An attractive centre often captures much faster through its hydrogen-like states.", "direct_multiphonon_cross_section_at_300_K_cm²": {"HSE06": "under 1e-24", "DD-r²SCAN": "under 1e-24", "HISS": "under 1e-24", "r²SCAN": "under 1e-24"}, "in_HSE06": {"coupling_eV_per_u½Å": 0.0039, "coupling_taken_at": "Mg_Al–Mg_Al(+1)", "Sommerfeld_factor_at_300_K": 11.0}}, "hole_capture": {"reaction": "Mg_Al–Mg_Al(0) + h⁺ → Mg_Al–Mg_Al(+1)", "centre": "neutral", "energy_released_eV": {"HSE06": 0.05, "DD-r²SCAN": 0.5, "HISS": 0.39, "r²SCAN": -0.21}, "barrier_rests_on_an_extended_curve_in": "DD-r²SCAN", "barrier_on_the_curves_eV": {"DD-r²SCAN": 0.01, "HISS": 0.06}, "Marcus's_barrier_eV": {"HSE06": 0.12, "DD-r²SCAN": 0.02, "HISS": 0.06, "r²SCAN": 0.21}, "absorbed_light_that_frees_the_carrier_eV": {"HSE06": 0.68, "DD-r²SCAN": 1.31, "HISS": 1.31}, "direct_multiphonon_cross_section_at_300_K_cm²": {"HSE06": 1.1e-17, "DD-r²SCAN": 5.9e-16, "HISS": 1.4e-16, "r²SCAN": 2.6e-20}, "its_range_among_the_hybrids_in_decades": 1.7, "in_HSE06": {"coupling_eV_per_u½Å": 0.014, "coupling_taken_at": "Mg_Al–Mg_Al(+1)", "Sommerfeld_factor_at_300_K": 1.0, "coefficient_at_300_K_cm³_per_s": 9.9e-11, "cross_section_cm²": {"150 K": 7e-18, "450 K": 1.7e-17}, "its_activation_energy_near_300_K_eV": 0.03}}, "agreement_between_methods": {"the_level_lies": {"in the gap's lower half": "HSE06, DD-r²SCAN and HISS", "outside the gap": "r²SCAN"}, "the_lower_barrier_on_the_curves_is": {"the hole's": "HSE06, DD-r²SCAN, HISS and r²SCAN"}, "the_electron's_capture_is": {"inverted": "HSE06, DD-r²SCAN, HISS and r²SCAN"}, "the_hole's_capture_is": {"not inverted": "HSE06, DD-r²SCAN, HISS and r²SCAN"}, "range_of_λ_among_the_hybrids_as_percent_of_its_mean": 39}, "atoms_in_HSE06": {"orbital_that_takes_the_carrier": "By Löwdin's projections at x = 0.5 and one k-point, which can make like atoms differ, it has 42% on N6 (mostly p), 16% on N3 (mostly p) and 7% on N9 (mostly p), and 6% on the half of the atoms that is furthest from the defect.", "bonds_and_near_distances_that_change_most_Å_from_+1_to_0": ["N6–Mg2 2.126 → 1.993", "Al2–N6 1.909 → 1.844", "Al1–N6 1.932 → 1.870", "N5–Mg2 2.094 → 2.153", "Al3–N6 1.903 → 1.846", "N8–Al2 1.864 → 1.895"], "columns": "atom | place at x = 0, in Å from the defect's middle | move to x = 1, in Å | moments at x = 0 and 1, in μB | Bader charges likewise", "nearest_atoms": ["Mg1 | -0.03 0.89 1.25 | 0.00 0.00 0.00 | 0.07 0.06 | 1.68 1.68", "Mg2 | 0.03 -0.89 -1.25 | -0.02 -0.04 -0.01 | 0.07 0.04 | 1.68 1.68", "N1 | -0.01 1.01 -1.76 | 0.01 0.00 0.01 | 0.03 0.02 | -2.45 -2.46", "N2 | -1.66 1.84 0.69 | 0.00 0.00 0.00 | 0.02 0.02 | -2.45 -2.45", "N3 | 1.67 -1.92 -1.76 | 0.02 0.01 0.01 | 0.16 0.04 | -2.33 -2.44", "N4 | 0.04 0.84 3.29 | 0.00 0.01 0.00 | 0.14 0.12 | -2.35 -2.37", "N5 | 0.03 -1.12 0.83 | 0.01 0.02 0.05 | 0.60 0.62 | -1.89 -1.86", "N6 | -1.72 -1.95 -1.81 | 0.07 0.05 0.05 | 0.56 0.04 | -1.94 -2.44", "N7 | 1.77 1.87 0.67 | 0.01 0.01 0.00 | 0.58 0.58 | -1.92 -1.92", "Al1 | -1.55 -1.85 -3.73 | -0.01 0.00 0.11 | 0.02 0.00 | 2.48 2.48", "Al2 | -3.15 -0.89 -1.12 | 0.04 -0.06 -0.04 | 0.02 0.00 | 2.48 2.48", "Al3 | -1.54 -3.72 -1.13 | -0.01 0.07 -0.03 | 0.02 0.00 | 2.48 2.48", "N8 | -3.10 0.86 -1.76 | 0.00 -0.01 0.00 | 0.00 0.00 | -2.48 -2.48", "N9 | -4.65 -1.84 -1.75 | -0.02 0.00 0.01 | 0.07 0.00 | -2.43 -2.48"]}, "curves_in_HSE06": {"columns": "x | Q in u½Å | the cell's energy in eV above its own minimum, of Mg_Al–Mg_Al(+1) | of Mg_Al–Mg_Al(0). Brackets mark a point that the curve leaves out, as one charge's electrons are changing their state there or before it, and a dash one that wasn't obtained.", "points": ["-2.66 | -2.79 | 2.580 | –", "-1.94 | -2.04 | 1.395 | –", "-1.28 | -1.35 | 0.604 | –", "-0.65 | -0.68 | 0.154 | (0.766)", "0.00 | 0.00 | 0.000 | 0.434", "0.25 | 0.26 | 0.021 | 0.256", "0.50 | 0.53 | 0.081 | 0.118", "0.75 | 0.79 | 0.170 | 0.030", "1.00 | 1.05 | (0.258) | 0.000", "1.54 | 1.62 | (0.423) | 0.151", "2.07 | 2.18 | – | 0.614", "2.60 | 2.73 | – | 1.414", "3.13 | 3.29 | – | 2.616"]}, "host_crystal": {"primitive_cell_Å": ["3.1071 0.0000 0.0000", "-1.5536 2.6908 0.0000", "0.0000 0.0000 4.9789"], "supercell_matrix": [[-4, 0, 0], [1, -2, 2], [2, 5, 0]], "nearest_image_Å": 12.4, "means_over_directions_in_r²SCAN": {"optical_permittivity": 4.24, "static_permittivity": 8.23, "mean_longitudinal_optical_phonon_meV": 113}, "masses_of_one_band_and_valley_in_HSE06": {"electron": {"density_of_states": 0.3, "harmonic_mean": 0.3}, "hole": {"density_of_states": 1.6, "harmonic_mean": 0.64}}}, "notes_on_the_results": {"notes_with_values_in_HSE06_unless_they_name_another_method": ["In DD-r²SCAN the carrier changes its orbital on the defect between the minima. The curves keep to one orbital, so barriers beyond that change are less sure.", "In r²SCAN the level lies outside the gap, so one of the two charges would give up its carrier to a band."]}, "run_times": ["HSE06 relaxation and search for lower electronic states in our DFT code, 3 runs (160 atoms): 22 to 25 s each on one H100.", "HSE06 in our DFT code: both charges' relaxations, the points of both curves, and the searches for lower electronic states (160 atoms): 150 s on one H100.", "HSE06 relaxation of the perfect supercell, and band edges in the primitive cell, in our DFT code (160 atoms): 16 s on one H200.", "HSE06 electron–phonon couplings with the band edges in our DFT code (160 atoms): 108 s on one H100.", "DD-r²SCAN in our DFT code: both charges' relaxations, the points of both curves, and the searches for lower electronic states (160 atoms): 188 s on one H100.", "DD-r²SCAN relaxation of the perfect supercell, and band edges in the primitive cell, in our DFT code (160 atoms): 17 s on one H200.", "HISS in our DFT code: both charges' relaxations, the points of both curves, and the searches for lower electronic states (160 atoms): 245 s on one H100.", "HISS relaxation of the perfect supercell, and band edges in the primitive cell, in our DFT code (160 atoms): 34 s on one H200.", "r²SCAN in our DFT code: both charges' relaxations, the points of both curves, and the searches for lower electronic states (160 atoms): 587 s on 32 vCPUs (Intel Xeon 6975P-C).", "r²SCAN relaxation of the perfect supercell, and band edges in the primitive cell, in our DFT code (160 atoms): 12 s on one H200."]}